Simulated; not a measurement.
{"series": "Capture at the levels of Fe_Si in SiGe, ordered as zinc blende (the real alloy is random)", "what_changes": "the charge", "about": "These values are gathered from the members' own records, and the series may have further members that aren't given here. A pair of members is compared in the methods that have both. The methods disagree on it if two put it in opposite orders, each by more than any stated margin, and it's otherwise too close to tell if one is within that margin. Signs are counted likewise. A percentage is null where the mean size is within the margin. Agreement between methods doesn't show that they're right.", "quantities": [{"quantity": "the level above the valence band, in eV", "methods_and_checks": ["DFT, in supercells of 120 to 224 sites, with the screened hybrid HSE06, r²SCAN with 1/ε∞ of exact exchange (DD-r²SCAN), the middle-range hybrid HISS and plain r²SCAN. Each has its own band edges and its own curves, along the line between the two charges' minima. A small v is a vacancy. HSE06's levels passed their lab check, missing 55 measured ones, mostly in Si, Ge and GaN, by 0.13 eV on average (10% of the gap), while HISS's and r²SCAN's failed it. HSE06's differences within a host missed by 0.14 eV, nearly their own mean size, its only three in oxides were about 0.4 eV too shallow, and no gate oxide or silicon nitride was checked."], "members": [{"member": "(0/-1)", "note": "Its own record has further notes.", "HSE06": 0.19, "HISS": 0.24, "r²SCAN": 0.18}, {"member": "(-1/-2)", "note": "It's outside the gap in r²SCAN.", "HSE06": 0.88, "DD-r²SCAN": 1.02, "HISS": 0.87, "r²SCAN": 0.87}]}, {"quantity": "the mean of the two charges' relaxation energies, in eV", "methods_and_checks": ["DFT, in supercells of 120 to 224 sites, with the screened hybrid HSE06, r²SCAN with 1/ε∞ of exact exchange (DD-r²SCAN), the middle-range hybrid HISS and plain r²SCAN. Each has its own band edges and its own curves, along the line between the two charges' minima. A small v is a vacancy. These missed their lab check: 20 in HSE06, mostly in GaN, were too large by 0.17 eV on average (53% of their mean), as an offset and not a factor, though changes within a host were good to 28%."], "members": [{"member": "(0/-1)", "note": "Its own record has further notes. r²SCAN's rests on an extended curve.", "HSE06": 0.05, "DD-r²SCAN": 0.04, "HISS": 0.06, "r²SCAN": 0.03}, {"member": "(-1/-2)", "HSE06": 0.04, "DD-r²SCAN": 0.04, "HISS": 0.03, "r²SCAN": 0.05}], "agreement": {"margin": 0.03, "all methods": {"on_each_member's_sign": {"agree": 0, "disagree": 0}, "on_each_pair's_order": {"agree": 0, "disagree": 0}}, "DD-r²SCAN against HSE06": {"on_each_member's_sign": {"disagree": 0}, "on_each_pair's_order": {"agree": 0, "disagree": 0}, "mean_difference": -0.005, "mean_absolute_difference_as_percent_of_the_mean_size": 11.1, "mean_absolute_difference_in_changes_between_members_as_percent_of_their_mean_size": null}, "HISS against HSE06": {"on_each_member's_sign": {"disagree": 0}, "on_each_pair's_order": {"agree": 0, "disagree": 0}, "mean_difference": 0.0, "mean_absolute_difference_as_percent_of_the_mean_size": 22.2, "mean_absolute_difference_in_changes_between_members_as_percent_of_their_mean_size": null}, "r²SCAN against HSE06": {"on_each_member's_sign": {"disagree": 0}, "on_each_pair's_order": {"agree": 0, "disagree": 0}, "mean_difference": -0.005, "mean_absolute_difference_as_percent_of_the_mean_size": 33.3, "mean_absolute_difference_in_changes_between_members_as_percent_of_their_mean_size": null}}}, {"quantity": "the classical barrier to capturing an electron, in eV, where the level is in the gap and the curves give one under 2.5", "methods_and_checks": ["DFT, in supercells of 120 to 224 sites, with the screened hybrid HSE06, r²SCAN with 1/ε∞ of exact exchange (DD-r²SCAN), the middle-range hybrid HISS and plain r²SCAN. Each has its own band edges and its own curves, along the line between the two charges' minima. A small v is a vacancy. These missed their lab check: half of 16 in HSE06 were 0.12 to 2.3 eV where the measured activation energy is under 0.09, so a high one doesn't show that the real capture is slow."], "members": [{"member": "(0/-1)", "note": "Its own record has further notes. HSE06's, DD-r²SCAN's and r²SCAN's rest on an extended curve."}, {"member": "(-1/-2)", "DD-r²SCAN": 0.01}]}]}